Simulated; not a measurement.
{"formula": "LaIrSe3", "space_group": "Pnma", "property": "Mössbauer parameters", "of": {"nucleus": "193Ir"}, "method": {"name": "r²SCAN", "program": "dft", "known_error": "These runs use's own PAW data, which differ from the ground state's."}, "notes": ["Spin–orbit coupling is left out, which can move the gradients at and beside Ir. In our tests it moved some heavy elements' by next to nothing, and Bi's in Bi₂Se₃ by over half."], "values": {"sites": {"Ir": {"isomer_shift_mm_per_s": -0.98, "quadrupole_splitting_mm_per_s": 1.47, "Vzz_1e21_V_per_m2": 8.99, "asymmetry": 0.62, "Vzz_axis": "at 77° to its shortest bond (to Se)"}}}, "structure": {"cell": {"a": 8.265, "b": 3.998, "c": 13.565}, "sites": [["La", "4c", 0.1096, 0.25, 0.1705], ["Ir", "4c", 0.3253, 0.25, 0.9526], ["Se", "4c", 0.0045, 0.25, 0.4009], ["Se", "4c", 0.1764, 0.25, 0.7893], ["Se", "4c", 0.3465, 0.25, 0.5006]], "relaxed_in": "r²SCAN", "starting_structure": "a calculated one from the Open Quantum Materials Database"}, "ground_state": {"method": "r²SCAN", "program": "dft", "energy_above_hull_meV_per_atom": 26, "magnetic_order": "none"}, "notes_on_the_results": {"notes": ["The parameters are for atoms at rest. Velocities are for the γ ray of 73 keV. The splitting has the sign of eQVzz, for the ground level's tabulated quadrupole moment Q of +751 mb (Stone, IAEA, INDC(NDS)-0833, 2021).", "By Löwdin's projections in the DFT code, Ir's d orbitals hold 7.94 electrons, and dxy + dx²−y² − (dxz + dyz)/2 − dz² is −0.07, with z along the axis of Vzz. These counts move charge from anions to cations, so they compare only between sites with like neighbours, and to about 0.03 electron. A positive imbalance makes Vzz more positive, but uneven p orbitals, which aren't counted, often outweigh it.", "The isomer shift is against Ir metal, from the density at the nucleus by a straight line that is fitted to the measured shifts of 7 sites. So few sites make the known error itself unsure, and five of them are complex ions, which we calculated in salts of our own choice.", "The remaining notes are on the crystal's structure and ground state.", "At its size, the gap in r²SCAN is typically 20 to 40% too narrow, by our tests, and can be under half the real one."]}, "run_times": {"this_property": ["r²SCAN single point with electric field gradients (20 atoms, 84 k-points): 2.0 min on 4 vCPUs (Intel Xeon).", "r²SCAN single point (20 atoms, 84 k-points): 49 s on 4 vCPUs (AMD EPYC).", "Together these used 11 vCPU-minutes."]}}